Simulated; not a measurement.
{"formula": "Rb3Ce2HfSe6", "space_group": "C2/m", "property": "orbital make-up of the electronic states", "method": {"name": "r²SCAN+rVV10, with Löwdin's projections of the states", "program": "our DFT code", "known_error": "In our tests on 61 crystals, our DFT code and VASP agreed within 0.05 eV on a centre and 1 point on a share nine times in ten, but another choice of orbitals often changes a share by 10 to 60% of itself, and typically moves a centre by 0.1 eV, or by 0.3 for an early metal's d and 0.7 for a metal's p."}, "notes": ["Our DFT code projects the states on free atoms' orbitals, made orthogonal by Löwdin's method, and our own script averages over energy, so counts and shares are approximate.", "A shell's centre is the mean energy of the middle 80% of its filled states, over all its element's atoms, and its marks are the means around their 10% and 90% points. Its count includes its share of the bonds, so a formally empty shell has one too.", "Energies are from the Fermi level, and states are counted down to −12 eV, or −17 for Rb 4p, Ce 5d, Hf 5d and Se 4p. A shell may have gaps between its marks, so its centre is a mean and needn't be a level. Weight in a distant band can pull a mark far out, and the centre too.", "Densities of states are of both spins, and are converged to about 5%, except beside narrow peaks and in dips. Those at the Fermi level are averaged over about 0.1 eV, so beside a steep edge they take in its tail.", "The empty d shell of Rb isn't projected on, though those of Ca, Sr and Ba are. So the other atoms' figures take in part of that weight, and can read up to about a fifth higher than they would beside one of those three.", "The rest of the states lies in shells that aren't named, such as most elements' outer s, or in no orbital, as between the atoms. Most metals' empty p shells aren't projected on, so their neighbours' counts and shares take in part of that weight.", "The d shell of Ce is wide enough to take in part of the neighbours' states, so its weight in the filled states and at the Fermi level can be too high.", "The remaining notes are on the crystal's structure and ground state.", "r²SCAN leaves the 4f electron of trivalent Ce at the Fermi level, which can make an insulator a metal. A partly filled 4f shell has several states in r²SCAN, and a calculation can end in one that is up to 0.1 eV per atom above the lowest.", "r²SCAN+rVV10 can give a metal moments that are too large, or that the real one lacks, and can choose the wrong order."], "caution": "The crystal's structure or ground state is in some doubt; see the notes after the results.", "values": {"filled_shells": {"Rb 4p": {"electrons_per_atom": 6.0, "centre_eV": -12.84, "lower_mark_eV": -13.3, "upper_mark_eV": -12.6}, "Ce 5d": {"electrons_per_atom": 1.8, "centre_eV": null, "lower_mark_eV": null, "upper_mark_eV": -1.7}, "Ce 4f": {"electrons_per_atom": 1.3, "centre_eV": -0.92, "lower_mark_eV": -2.8, "upper_mark_eV": -0.6}, "Hf 5d": {"electrons_per_atom": 2.6, "centre_eV": null, "lower_mark_eV": null, "upper_mark_eV": -1.2}, "Se 4p": {"electrons_per_atom": 4.8, "centre_eV": -3.9, "lower_mark_eV": -5.1, "upper_mark_eV": -2.9}}, "states_at_the_fermi_level_per_eV_per_atom": 0.51, "mean_states_per_eV_per_atom_in_ranges_from_the_fermi_level": {"−1.5 to 0 eV": 0.17, "−0.3 to 0 eV": 0.27, "0 to 0.3 eV": 1.05, "0 to 1.5 eV": 1.71}, "shares_at_the_fermi_level_percent": {"Ce 4f": 38, "Hf 5d": 28, "Ce 5d": 19, "Se 4p": 6, "the rest": 9}, "states_at_the_fermi_level_per_eV_per_atom_of_its_element": {"Ce 5d": 0.58, "Ce 4f": 1.16, "Hf 5d": 1.74, "Se 4p": 0.058}}, "structure": {"cell": {"a": 7.316, "b": 12.671, "c": 8.272, "beta": 107.23}, "sites": [["Rb", "2a", 0, 0, 0], ["Rb", "4g", 0, 0.3268, 0], ["Ce", "4h", 0, 0.1659, 0.5], ["Hf", "2d", 0, 0.5, 0.5], ["Se", "4i", 0.261, 0, 0.7012], ["Se", "8j", 0.2197, 0.3465, 0.6986]], "relaxed_in": "r²SCAN+rVV10", "starting_structure": "a calculated one from the Alexandria database"}, "ground_state": {"method": "r²SCAN+rVV10", "program": "our DFT code", "energy_above_hull_meV_per_atom": 49, "magnetic_order": "antiferromagnetic", "kind_of_order_is_decided_in_this_method": false}, "notes_on_the_results": {"notes": ["Part of Ce 5d lies far down, among the s bands, which pull its lower mark down to −12.4 eV, and can pull its centre too, which comes out at −4.70 eV, so neither is given as a value.", "Part of Hf 5d lies far down, among the s bands, which pull its lower mark down to −10.4 eV, and can pull its centre too, which comes out at −4.43 eV, so neither is given as a value.", "Within 1.5 eV of the Fermi level the density of states, per eV and atom and averaged over about 0.1 eV, is highest (3.77) at +1.20 eV. It stays above half of that from +0.98 to +1.43 eV. Unaveraged, it is under 0.002, as in a gap or a very light band, from about −2.48 to −0.83 eV.", "These states are calculated without spin–orbit coupling, which would split Ce 4f, Hf 5d, Rb 4p and Se 4p.", "The remaining notes are on the crystal's structure and ground state.", "The magnetic order is undecided, since the lowest states are too close to rank with confidence.", "The ground state's Fermi level lies about 0.3 eV above a gap of about 0.4 eV, with 2 electrons between them for every 24 atoms."]}, "run_times": {"this_property": ["Our DFT code, r²SCAN+rVV10 single point with density of states (24 atoms, 108 k-points, 605-point k-mesh for the density of states, spin-polarised): 22 min on 16 vCPUs (Intel Xeon)."]}}